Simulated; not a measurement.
{"formula": "ZrOsP", "space_group": "P-62m", "property": "vacancy", "of": {"defect": "Os vacancy", "charge": 0}, "method": {"name": "r²SCAN supercell, relaxed in a fixed cell", "program": "dft", "known_error": "In 25 pure metals the vacancy's energy was 0.3 eV from the measured one on average and up to 1.1 eV off; no alloy or metallic compound was checked, and of magnetic compounds only two oxides, whose O vacancies were 0.3 and 0.9 eV too high."}, "notes": ["It is in a supercell of 54 atoms that repeats every 10.0 Å.", "The values leave out spin–orbit coupling.", "The remaining notes are on the crystal's structure and ground state.", "A real form can lie above another if it is made at high pressure or temperature. DFT can also misrank two forms, as r²SCAN puts rutile above anatase, and hcp Co above bcc."], "caution": "Some of these results are doubtful; see the notes after them.", "structure": {"cell": {"a": 6.423, "c": 3.864}, "sites": [["Zr", "3f", 0.4168, 0, 0], ["Os", "3g", 0.7535, 0, 0.5], ["P", "1a", 0, 0, 0], ["P", "2d", "1/3", "2/3", 0.5]], "relaxed_in": "r²SCAN", "starting_structure": "a calculated one from the Materials Project"}, "values": {"formation_energy_with_its_atom_put_in_its_element_eV": 0.42, "the_same_with_no_atom_moved_eV": 1.07, "element_as": "hcp Os (space group P6_3/mmc)", "change_of_net_moment_muB": 0.0}, "ground_state": {"method": "r²SCAN", "program": "dft", "energy_above_hull_meV_per_atom": 26, "magnetic_order": "none"}, "notes_on_the_results": {"notes": ["Relaxing moves the nearest atoms: 4 P by between 0.03 Å inwards and 0.10 Å outwards; 2 Os by 0.01 Å inwards; 2 Zr by 0.06 Å inwards on average.", "The vacancy is set against the supercell relaxed without it, which lies 0.03 eV under the undistorted crystal. A learned potential (PET-OMat) gave DFT its first guess, and found no other low minimum by pushing the atoms around this vacancy. From the undistorted crystal, DFT reached the same energy.", "The crystal lies above a mixture that has elemental Os, so Os's chemical potential in it may be above the element's, which would raise the energy by as much.", "The remaining notes are on the crystal's structure and ground state.", "Another structure of this formula, one from the Materials Project in space group Pnma, lies 15 meV per atom below the crystal."]}, "run_times": {"this_property": ["The learned potential PET-OMat, relaxations of a supercell with a vacancy (53 atoms, 1 defect position): 38 s on 16 vCPUs (AMD EPYC).", "r²SCAN relaxation in a fixed cell, 3 runs (3×3×3 k-mesh): from 37 s (53 atoms, 8 steps) to 79 s (53 atoms, 6 steps) on 16 vCPUs, summing to 2.8 min.", "r²SCAN single point, 7 runs: from 39 s (53 atoms, 3×3×3 k-mesh) to 5.4 min (53 atoms, 243 k-points) on 16 vCPUs, summing to 14 min.", "r²SCAN single point, 2 runs (9 atoms): 11 s (162 k-points) and 29 s (1,458 k-points) on 4 vCPUs (Intel Xeon).", "Together these used 4.8 vCPU-hours.", "Its runs, timed or not, include those on the perfect crystal, but not any shared ones behind its element's energy."]}}